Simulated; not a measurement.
{"formula": "MgZn2(AsO4)2", "space_group": "P2_1/c", "property": "point defect", "of": {"defect": "Mg on Zn's site"}, "method": {"name": "r²SCAN supercell at one k-point, searched from several starting structures in PBEsol, corrected for its size, and set against HSE06's band edges", "program": "VASP 6.6.1, with our DFT code for the band edges and the permittivity, and pydefect 0.10.1 for the correction"}, "notes": ["Charges from +2 to −2 were calculated, in a supercell of 78 atoms whose images lie 9.9 Å apart. There, at one mean-value k-point, away from Γ, VASP relaxed 17 defect structures with PBEsol, and then, with r²SCAN, the best at each charge that the defect held. A relaxation stops, often at its first step in the second functional, once it is predicted to gain under 4 meV more in the first or 8 meV in the second, and that gain is counted. One that runs out of steps may have up to 50 meV left. The size correction (after Kumagai and Oba) uses a static permittivity of 6.4 to 8.3 by axis.", "An electron that might trap itself beside it wasn't sought. Only the nearest neighbours are listed, so longer bonds may be left out. HSE06 often makes so wide a gap too narrow, by a few tenths of an eV or, in the widest, by over 2 eV, so levels may lie further from one edge or both than is given, and one just inside the true gap may be missed. The edges' error also passes into the formation energies of charged states, and of those with a shallow or localised carrier.", "The remaining notes are on the crystal's structure and ground state.", "The gap in r²SCAN is typically 20 to 30% too narrow, by our tests."], "caution": "Some of these results are doubtful; see the notes after them.", "values": {"host_band_gap_eV": 4.89, "stable_charges": [0], "transition_levels": [], "formation_energy_with_fermi_level_at_valence_band_top_eV": {"0": -0.04}, "formation_energy_with_fermi_level_in_mid_gap_eV": -0.04, "growth_for_these_energies": {"favours_the_defect": "most", "chemical_potentials_from_elements_at_0_K_eV": {"Mg": -5.17, "Zn": -2.17}, "in_equilibrium_with": ["solid Mg₃(AsO₄)₂ from the Materials Project"]}, "opposite_growth": {"chemical_potentials_from_elements_at_0_K_eV": {"Mg": -5.32, "Zn": -2.17}, "in_equilibrium_with": ["solid Zn₃(AsO₄)₂ from the Materials Project"], "adds_to_formation_energy_eV": 0.14}}, "structure": {"cell": {"a": 5.296, "b": 8.401, "c": 8.871, "beta": 119.76}, "sites": [["Mg", "2a", 0, 0, 0], ["Zn", "4e", 0.0175, 0.1388, 0.6127], ["As", "4e", 0.3536, 0.6939, 0.3062], ["O", "4e", 0.1762, 0.6278, 0.7436], ["O", "4e", 0.2132, 0.5668, 0.1357], ["O", "4e", 0.2753, 0.6365, 0.4595], ["O", "4e", 0.2847, 0.1982, 0.1155]], "relaxed_in": "r²SCAN", "starting_structure": "a calculated one from the Materials Project"}, "ground_state": {"method": "r²SCAN", "program": "our DFT code", "energy_above_hull_meV_per_atom": 0, "magnetic_order": "none"}, "notes_on_the_results": {"notes": ["Aligned by the mean electrostatic potential, HSE06's valence-band top lies 0.90 eV below r²SCAN's, and its conduction-band bottom 0.44 eV above r²SCAN's, whose gap is 3.55 eV with the supercell's settings. Unless it is said below, a deep level stays put while those edges move, so its depth changes by that edge's shift.", "At a charge of 0, it has 5 O at 1.96 to 2.16 Å, where Zn had 5 O at 1.96 to 2.32 Å. At a charge of +1 the defect has the localised hole. 35% of its orbital is on one O, with 25% on one Zn and 23% on another O nearby. The first O's bond to As, of 1.69 Å, lengthens by 0.06 Å, its bond to Mg, of 2.02 Å, lengthens by 0.16 Å, and its bond to Zn, of 2.32 Å, shortens by 0.26 Å. The O moves 0.22 Å relative to those neighbours.", "The following capture's numbers are only for information, and aren't settled, since the energy of one of its two charges isn't. At a charge of +1 the defect can capture an electron from the conduction-band bottom, which frees 4.13 eV. The atoms then move, by 2.7 amu^½ Å in mass-weighted distance, and give 0.92 eV to phonons, so the emission peaks at 3.21 eV. Of that relaxation, 0.33 eV is the correction for the cell's size, mostly for the ions' polarisation beyond it. The motion and its forces are only those within the cell. By the forces that set off that motion, the phonons' mean energy is 67 meV, and so the Huang–Rhys factor is 14. That makes the band 0.58 eV wide at half its height in the cold, and 0.63 eV at 300 K. The two states' parabolas cross 2.8 eV up, which is the classical barrier to capture without light. Any error in HSE06's gap passes into these energies.", "A hole traps itself beside it by 0.76 eV, and in the perfect crystal by 0.83 eV, so the defect hardly binds it, and the energy and levels at a charge of +1 aren't counted.", "These numbers aren't settled, and are only for information. With the Fermi level at the valence-band top, the formation energy came out at −0.81 eV at a charge of +1. A localised carrier's energy is from an orbital of the distorted cell without it, and moves with its band edge from r²SCAN to HSE06. Counted from the valence-band top, the runs put the level (+1/0) at 0.76 eV.", "O₂ is taken as no richer than at 1000 K and 1 bar, and all else is at 0 K. When neutral it costs about nothing, so it mixes freely with the host."], "on_the_method": {"known_error": "This sort of defect wasn't checked systematically, but donors' levels deeper than 0.1 eV were 0.4 eV from measured ones on average, and anion vacancies' 0.6 eV; formation energies were 0.5 eV off for Schottky and Frenkel pairs, nearly all in halides, and a like calculation of neutral oxygen vacancies was 0.8 eV off."}}, "run_times": {"this_property": ["Our DFT code, r²SCAN single point (26 atoms, 36 k-points): 28 s on 4 vCPUs (Intel Xeon).", "Our DFT code, HSE06 single point with band energies (26 atoms, 20 k-points, bands at 4 k-points): 2.4 min on 16 vCPUs (Intel Xeon).", "Our DFT code, r²SCAN single point with band energies (26 atoms, 60 k-points, bands at 4 k-points): 6 s on 16 vCPUs (AMD EPYC).", "Our DFT code, r²SCAN DFPT Γ-point phonons, permittivity and Born charges with their ground state (26 atoms, 36 k-points, further k-points of its own for the field's response): 1.9 min on 16 vCPUs (Intel Xeon).", "pydefect, finite-size charge corrections, 22 runs: 2 to 6 s each on 4 vCPUs (AMD EPYC), summing to 68 s.", "Its runs, timed or not, include those on the perfect crystal, and any on an element, but not those behind its hull of competing phases."]}}